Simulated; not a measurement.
{"formula": "Y3Mg2Ru", "space_group": "Cmmm", "property": "electric field gradients and quadrupole couplings", "method": {"name": "r²SCAN", "program": "dft", "known_error": "In our tests on 74 crystals, 83 quadrupole couplings of various elements lay typically 10% from the measured ones, and within 25% four times in five, though small ones can be far off."}, "notes": ["The gradients are for atoms at rest. Vzz is the tensor's principal value of largest size. A coupling is the size of eQVzz/h, for the isotope's tabulated quadrupole moment Q (Stone, IAEA, INDC(NDS)-0833, 2021). A site's number counts its element's sites in the structure's order."], "caution": "Some of these results are doubtful; see the notes after them.", "structure": {"cell": {"a": 5.02, "b": 14.927, "c": 7.964}, "sites": [["Y", "4k", 0, 0, 0.2807], ["Y", "8n", 0, 0.3252, 0.2909], ["Mg", "2b", 0.5, 0, 0], ["Mg", "2c", 0.5, 0, 0.5], ["Mg", "4i", 0, 0.1663, 0], ["Ru", "4j", 0, 0.161, 0.5]], "relaxed_in": "r²SCAN", "starting_structure": "a calculated one from the Alexandria database"}, "values": {"sites": {"Y1": {"Vzz_1e21_V_per_m2": 3.53, "asymmetry": 0.33}, "Y2": {"Vzz_1e21_V_per_m2": 2.46, "asymmetry": 0.32}, "Mg1": {"Vzz_1e21_V_per_m2": -1.01, "asymmetry": 0.01, "Vzz_axis": "along c", "isotope": "25Mg", "quadrupole_coupling_size_MHz": 4.87, "highest_NQR_line_MHz": 1.46}, "Mg2": {"Vzz_1e21_V_per_m2": 0.32, "asymmetry": 0.59, "Vzz_axis": "along c", "isotope": "25Mg", "quadrupole_coupling_size_MHz": 1.56, "highest_NQR_line_MHz": 0.441}, "Mg3": {"Vzz_1e21_V_per_m2": -0.07, "asymmetry": 0.67, "Vzz_axis": "along b", "isotope": "25Mg", "quadrupole_coupling_size_MHz": 0.321, "highest_NQR_line_MHz": 0.09}, "Ru": {"Vzz_1e21_V_per_m2": -1.7, "asymmetry": 0.8, "isotope": "101Ru", "quadrupole_coupling_size_MHz": 18.9, "highest_NQR_line_MHz": 5.16}}}, "ground_state": {"method": "r²SCAN", "program": "dft", "energy_above_hull_meV_per_atom": 11, "magnetic_order": "none"}, "notes_on_the_results": {"notes": ["At Mg3, a coarser mesh of k-points changes the gradient by 9%.", "At Y1, Y2 and Ru, a coarser mesh of k-points may change the gradient by up to a quarter, or by 0.04 × 10²¹ V/m² where it is small.", "Where the asymmetry is near 1, Vzz's sign and axis say little."]}, "run_times": {"this_property": ["r²SCAN single point with electric field gradients, 2 runs (12 atoms): 11 s (648 k-points) and 11 s (320 k-points) on 16 vCPUs (AMD EPYC)."]}}